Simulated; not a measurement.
{"formula": "Mo2MnB2", "space_group": "Immm", "property": "magnetic ground state among collinear orders", "method": {"name": "r²SCAN", "program": "dft", "known_error": "On metals of V to Ni other than oxides and halides in our tests, it told rightly whether a magnet has a net moment or is an antiferromagnet in 82 of 96, made strong magnets' net moments 14% too large on average, and gave moments to 13 of 22 that have no magnetic order. Its competing phases and elements may have used any of our builds. Put on one zero, their energies agreed within 0.13 meV per atom in nine of ten, but about one magnetic run in fifty ended in another state."}, "notes": ["The moments are spins alone, and a site's is that within a sphere whose radius is about 0.4 of its atom's shortest bond.", "Moments that are too large can reverse the polarisation's sign, as they do in iron.", "In our tests r²SCAN made most magnetic metals' net moments too large, a few by over half. A weak moment can be several times too large, and even a large one may not be real."], "caution": "Some of these results are doubtful; see the notes after them.", "structure": {"cell": {"a": 3.165, "b": 4.711, "c": 7.081}, "sites": [["Mo", "4i", 0, 0, 0.2966], ["Mn", "2b", 0, 0.5, 0.5], ["B", "4g", 0, 0.3074, 0]], "relaxed_in": "r²SCAN", "starting_structure": "a calculated one from the Open Quantum Materials Database"}, "values": {"magnetic_order": "ferromagnetic", "kind_of_order_is_decided_in_this_method": true, "net_moment_μB_per_formula_unit": 2.2, "magnetisation_T": 0.49, "site_moments_μB": {"Mo": -0.04, "Mn": 2.21}, "spin_polarisation_at_fermi_level_percent": -8, "list_of_orders": [{"order": "parallel spins", "energy_meV_per_magnetic_atom": 0}, {"order": "spins opposed in half of the Mn–Mn pairs at 3.16 Å, 1/4 at 4.54 Å and none at 4.71 Å", "energy_meV_per_magnetic_atom": 27}, {"order": "spins opposed in none of the Mn–Mn pairs at 3.16 Å, all at 4.54 Å and none at 4.71 Å", "energy_meV_per_magnetic_atom": 45}, {"order": "spins opposed in none of the Mn–Mn pairs at 3.16 Å, half at 4.54 Å and all at 4.71 Å", "energy_meV_per_magnetic_atom": 46}, {"order": "spins opposed in all of the Mn–Mn pairs at 3.16 Å, half at 4.54 Å and all at 4.71 Å", "energy_meV_per_magnetic_atom": 95}]}, "ground_state": {"method": "r²SCAN", "program": "dft", "energy_above_hull_meV_per_atom": 70}, "notes_on_the_results": {"notes": ["By their coarse meshes of k-points, the list's energies can be several meV off.", "The polarisation is averaged over about 0.1 eV, and is negative since it favours the minority spin.", "The crystal lies 70 meV per atom above another structure of this formula, one from the Materials Project in space group P4/mbm.", "This is the lowest state found from 13 collinear starts. The list's distances and energies, per Mn, are from rougher runs with fewer k-points, on the structure relaxed from parallel spins. With the two compared states relaxed and with the full k-points, the best other state of short period (spins opposed in none of the pairs at 3.16 Å, half at 4.54 Å and all at 4.71 Å) lies 28 meV per Mn higher. An order that turns over less often, as with two layers up and two down, or unevenly, as with one spin in four, lies closer to parallel spins, at +27 meV per Mn in the rougher runs, but isn't counted as the best other state. The list leaves out further states, from +58 up."]}}